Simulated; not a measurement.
{"guest": "Pt", "face": "TiN(100)", "about": "Pt in place of N, from the face inwards. That bears on whether it gathers at the face of a growing film of TiN, or is buried in it.", "method": "Plane-wave PAW DFT in VASP 6.6.1, with its usual datasets at 450 eV. rev-vdW-DF2 made the structures, from the proposals of the learned potential PET-MAD. RPBE, BEEF-vdW and r²SCAN+rVV10 are single points on those, with all lengths scaled to each one's own lattice. The face is an ideal one, in a small cell with no other defect, and energies are electronic unless they say otherwise. The slab is Ti48N48, 10.6 Å thick with its lowest 32 atoms held, in a cell of 0.72 nm² by 24.1 Å. Its k-mesh is 3×3 for structures and 4×4 shifted for energies, which are extrapolated from a Gaussian smearing of 0.2 eV, and have a dipole correction. The slab's runs have no spin, and each state was tested for a magnet from one start in rev-vdW-DF2. Against rev-vdW-DF2's, lengths are +1.1% in RPBE, +0.6% in BEEF-vdW, +0.0% in r²SCAN+rVV10. The guest is counted from solid Pt, and the atom that it replaces from NH3 less 3/2 H2, in the gas, which needn't be in equilibrium with this compound.", "search": "One N atom was replaced in each of 3 of its planes. At each site, PET-MAD relaxed 32 starts up to 1.5 Å off the site, and DFT the lowest one or two that stayed within 2.4 Å of it and left the other atoms on theirs. Any structure in which whole planes of the film had slid was set aside, even if lower, since these values are for the unfaulted film. The guest may be lower between the atoms, on top of the face, or where a neighbour has filled the site, none of which is sought here, and nor is any barrier.", "known_errors": ["Our check against measurements, mostly quoted ones, had only lone atoms in pure metals, with no halogen and only two on a lattice site. It added the interstitials' zero-point energies. For the deepest H's energy against the enthalpy of solution in the bulk, in 14 cases (H), rev-vdW-DF2 was off by a mean 0.11 eV (24% of their mean size), and by 21% in the changes between them, which met our mark. The first figure is 42% in RPBE, 52% in BEEF-vdW and 23% in r²SCAN+rVV10. For the face's state against the deepest, beside the enthalpy of segregation, in 15 cases (C, S, Si and H), rev-vdW-DF2 was off by a mean 0.29 eV (23% of their mean size), and by 56% in the changes between them, which missed our mark. The first figure is 25% in RPBE, 25% in BEEF-vdW and 30% in r²SCAN+rVV10. Those on a lattice site were off by 0.70 eV (50%) and 0.75 eV (79%), against measurements that we had marked beforehand as weak.", "In random samples, the differences between a case's states and tops moved by a mean 0.01 eV (1% of their mean size) and at most 0.10 eV, in 174 cases, with two more k-points each way in rev-vdW-DF2. Lone atoms' formation energies then moved by a mean 0.01 eV (1% of their mean size) and at most 0.14 eV, in 171 cases. The Bader charges' grid wasn't tested.", "Our DFT code, a second code with its own datasets, differed on the energies between states and tops by a mean 0.02 eV (1% of their mean size) and at most 0.14 eV, in 122 cases, and in r²SCAN+rVV10 by a mean 0.02 eV (1% of their mean size) and at most 0.15 eV, in 122 cases. It didn't repeat the formation energies.", "On lattice sites, a larger slab moved those differences in rev-vdW-DF2 by a mean 0.11 eV (13% of their mean size) and at most 0.53 eV, in 18 cases, and the formation energies by a mean 0.09 eV (5% of their mean size) and at most 0.59 eV, in 20 cases.", "Between the atoms, a larger slab moved those differences in rev-vdW-DF2 by a mean 0.08 eV (4% of their mean size) and at most 0.37 eV, in 9 cases, and the formation energies by a mean 0.05 eV (4% of their mean size) and at most 0.20 eV, in 9 cases.", "With three times the starts, on the same potential, 1 of 119 states and 1 of 15 tops were new or over 0.05 eV lower."], "sites": [{"site_under_the_outermost_atoms_Å": 0.0, "the_guest_lies": "beside or over the vacancy, rather than in it", "formation_energy_eV": {"rev-vdW-DF2": 1.57, "RPBE": 0.68, "BEEF-vdW": 1.08, "r²SCAN+rVV10": 1.62, "range": "0.94 eV, 76% of their mean size", "signs": "agree"}, "energy_over_that_at_4.3_Å_eV": {"rev-vdW-DF2": -4.92, "RPBE": -4.86, "BEEF-vdW": -5.01, "r²SCAN+rVV10": -4.98, "range": "0.15 eV, 3% of their mean size", "signs": "agree"}, "in_rev-vdW-DF2": {"move_off_the_site_Å": 1.28, "height_over_the_clean_face's_outermost_atoms_Å": 1.28, "nearest_neighbours_Å": {"Ti": [2.64, 2.64, 2.64, 2.64]}, "bader_charge_e": -1.16, "largest_move_of_a_film_atom_Å": 0.13, "it_and_its_neighbours_Å": "Pt 0.00 0.00 1.28; Ti 0.00 -2.23 -0.12; Ti -2.24 0.00 -0.12; Ti 2.24 0.00 -0.12; Ti 0.00 2.24 -0.12"}}, {"site_under_the_outermost_atoms_Å": 2.1, "the_guest_lies": "in the site", "formation_energy_eV": {"rev-vdW-DF2": 6.15, "RPBE": 5.25, "BEEF-vdW": 5.75, "r²SCAN+rVV10": 6.25, "range": "1.00 eV, 17% of their mean size", "signs": "agree"}, "energy_over_that_at_4.3_Å_eV": {"signs": "agree"}, "in_rev-vdW-DF2": {"move_off_the_site_Å": 0.68, "height_over_the_clean_face's_outermost_atoms_Å": -1.46, "nearest_neighbours_Å": {"Ti": [2.27, 2.41, 2.41, 2.41, 2.41, 2.89]}, "bader_charge_e": -1.25, "largest_move_of_a_film_atom_Å": 0.99, "it_and_its_neighbours_Å": "Pt 0.00 0.00 -1.46; Ti -0.02 0.00 0.82; Ti 2.27 0.00 -2.25; Ti 0.00 2.27 -2.25; Ti 0.00 -2.27 -2.25; Ti -2.27 0.00 -2.25; Ti 0.00 0.00 -4.35"}}, {"site_under_the_outermost_atoms_Å": 4.3, "the_guest_lies": "in the site", "formation_energy_eV": {"rev-vdW-DF2": 6.49, "RPBE": 5.54, "BEEF-vdW": 6.09, "r²SCAN+rVV10": 6.6, "range": "1.06 eV, 17% of their mean size", "signs": "agree"}, "in_rev-vdW-DF2": {"move_off_the_site_Å": 0.13, "height_over_the_clean_face's_outermost_atoms_Å": -4.16, "nearest_neighbours_Å": {"Ti": [2.34, 2.34, 2.34, 2.34, 2.39, 2.4]}, "bader_charge_e": -1.2, "largest_move_of_a_film_atom_Å": 0.43, "it_and_its_neighbours_Å": "Pt 0.00 0.00 -4.16; Ti -2.34 0.00 -4.19; Ti 0.00 -2.34 -4.19; Ti 0.00 2.34 -4.19; Ti 2.34 0.00 -4.19; Ti 0.00 0.00 -6.55; Ti 0.00 0.00 -1.77"}}], "run_times": ["rev-vdW-DF2 single points on a crystal at several volumes in VASP, 2 runs (1 to 2 atoms): 353 to 486 s each on 16 vCPUs (AMD EPYC, Intel Xeon).", "RPBE single points on a crystal at several volumes in VASP, 2 runs (1 to 2 atoms): 21 to 38 s each on 16 vCPUs (AMD EPYC).", "BEEF-vdW single points on a crystal at several volumes in VASP, 2 runs (1 to 2 atoms): 399 to 467 s each on 16 vCPUs (AMD EPYC).", "r²SCAN+rVV10 single points on a crystal at several volumes in VASP, 2 runs (1 to 2 atoms): 128 to 132 s each on 16 vCPUs (AMD EPYC).", "a search with the learned potential PET-MAD, 4 runs (96 atoms): 50 to 87 s each on 16 vCPUs (AMD EPYC, Intel Xeon).", "rev-vdW-DF2 relaxation of a slab in VASP, with the learned potential PET-MAD choosing the steps, 5 runs (96 atoms): 1,032 to 4,215 s each on 16 vCPUs (AMD EPYC).", "rev-vdW-DF2 single point on a slab in VASP, with Bader's charges by critic2, 4 runs (96 atoms): 949 to 1,567 s each on 16 vCPUs (AMD EPYC).", "RPBE, BEEF-vdW and r²SCAN+rVV10 single points on a slab in VASP, 4 runs (96 atoms): 5,595 to 8,152 s each on 16 vCPUs (AMD EPYC, Intel Xeon).", "rev-vdW-DF2 test for spin in VASP, 4 runs (96 atoms): 5,255 to 40,542 s each on 16 vCPUs (AMD EPYC).", "rev-vdW-DF2 relaxation of a molecule, and its single points in four functionals, in VASP, 2 runs (2 to 4 atoms): 132 to 197 s each on 16 vCPUs (AMD EPYC, Intel Xeon)."]}